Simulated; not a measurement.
{"formula": "CePu2I6", "space_group": "C2/m", "property": "magnetic ground state among collinear orders", "method": {"name": "r²SCAN+rVV10", "program": "dft", "known_error": "On compounds of Ce, Yb and the actinides in our tests, it told rightly whether a magnet has a net moment or is an antiferromagnet in 29 of 41, and gave moments to 30 of 43 that have no magnetic order. Its competing phases and elements may have used any of our builds. Put on one zero, their energies agreed within 0.13 meV per atom in nine of ten, but about one magnetic run in fifty ended in another state."}, "notes": ["The moments are spins alone, and a site's is that within a sphere whose radius is about 0.4 of its atom's shortest bond.", "A label such as I2 counts that element's sites, in the structure's order.", "The values with spin–orbit coupling rest on a further run, with no atom moved and the spins started along c. All the others leave it out. A small change in Ce's spin doesn't show that the coupling matters little.", "The polarisation is averaged over about 0.1 eV.", "r²SCAN leaves the 4f electron of trivalent Ce at the Fermi level, which can make an insulator a metal. A partly filled 4f shell has several states in r²SCAN, and a calculation can end in one that is up to 0.1 eV per atom above the lowest.", "A partly filled 5f shell has several states in r²SCAN, and a calculation can end in one that is up to 0.1 eV per atom above the lowest, with another gap and another ranking of the magnetic orders. In our tests, r²SCAN's volumes for metals with moments on plutonium ran from 6% too small to 10% too large.", "The moments on plutonium are the spins alone, without the orbital moment, which opposes the spin and is usually as large or larger. The real moments on plutonium, and their order, may be quite different, and in many such metals they vanish. With five 5f electrons plutonium's real moment is about 1 μB at most, and with six it is zero, so a larger spin here doesn't mean a larger real moment.", "Without a U, r²SCAN+rVV10 can turn an insulating oxide or halide with moments into a metal.", "r²SCAN+rVV10 can give a metal moments that are too large, or that the real one lacks, and can choose the wrong order.", "The moment on Ce is the spin alone, without the orbital moment, which opposes the spin and is usually larger."], "caution": "Some of these results are doubtful; see the notes after them.", "values": {"magnetic_order": "ferromagnetic", "kind_of_order_is_decided_in_this_method": true, "net_moment_μB_per_formula_unit": 14.0, "magnetisation_T": 0.46, "site_moments_μB": {"Ce": 1.43, "Pu": 5.45, "I2": -0.03}, "spin_polarisation_at_fermi_level_percent": 100, "whole_band_gap_of_the_insulating_spin_eV": 3.12, "with_spin_orbit": {"sizes_of_spin_moments_μB": {"Ce": 1.41, "Pu": 5.26}, "net_spin_moment_μB_per_formula_unit": 13.71}, "without_it_on_the_same_k_points": {"sizes_of_spin_moments_μB": {"Ce": 1.43, "Pu": 5.45}, "net_spin_moment_μB_per_formula_unit": 14.0}, "list_of_orders": [{"order": "parallel spins", "energy_meV_per_magnetic_atom": 0}, {"order": "spins opposed in none of the Pu–Pu pairs at 3.98 Å, none of the Ce–Pu pairs at 4.47 Å and all at 7.79 Å", "energy_meV_per_magnetic_atom": 5.2}, {"order": "spins opposed in none of the Pu–Pu pairs at 3.98 Å, half of the Ce–Pu pairs at 4.47 Å and half at 7.79 Å", "energy_meV_per_magnetic_atom": 16.1}, {"order": "Ce opposed to Pu (spins opposed in none of the Pu–Pu pairs at 3.98 Å, all of the Ce–Pu pairs at 4.47 Å and all at 7.79 Å)", "energy_meV_per_magnetic_atom": 43}, {"order": "spins opposed in all of the Pu–Pu pairs at 3.98 Å, none of the Ce–Pu pairs at 4.47 Å and all at 7.79 Å", "energy_meV_per_magnetic_atom": 91}]}, "structure": {"cell": {"a": 19.602, "b": 4.187, "c": 9.023, "beta": 105.73}, "sites": [["Ce", "2a", 0, 0, 0], ["Pu", "4i", 0.3196, 0, 0.6341], ["I", "4i", 0.1699, 0, 0.0883], ["I", "4i", 0.1563, 0, 0.6114], ["I", "4i", 0.4931, 0, 0.7277]], "relaxed_in": "r²SCAN+rVV10", "starting_structure": "a calculated one from the Alexandria database"}, "ground_state": {"method": "r²SCAN+rVV10", "program": "dft", "energy_above_hull_meV_per_atom": 37}, "notes_on_the_results": {"notes": ["By their coarse meshes of k-points, the list's energies can be several meV off.", "The crystal's relaxation moved far from the starting structure.", "One compound that might be among its lowest competing phases, CePu₃I₈ (from Alexandria, space group C2/m, with 12 atoms in its primitive cell), went uncalculated, so the energy above the hull may be too low.", "This is the lowest state found from 17 collinear starts. The list's distances and energies, per Ce or Pu atom, are from rougher runs with fewer k-points, on the structure to which parallel spins first relaxed. The list leaves out further states, from +24 up.", "It is a half-metal, with its gap in the minority spin. DFT can miss strong correlation in the 5f bands of plutonium, so the real states at the Fermi level may be quite different."]}}